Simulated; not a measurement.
{"formula": "Sn3AsSe6", "space_group": "P2_1/m", "property": "relaxed structure and formation energy", "method": {"name": "r²SCAN+rVV10", "program": "dft", "known_error": "On layered crystals in our tests, it missed measured formation enthalpies by 0.08 eV per atom and volumes by 1.9% on average. Its competing phases and elements may have used any of our builds. Put on one zero, their energies agreed within 0.13 meV per atom in nine of ten, but about one magnetic run in fifty ended in another state."}, "notes": ["The values with spin–orbit coupling rest on a further run, with no atom moved. All the others leave it out.", "The hull is built from a list of measured and predicted phases of these elements, in the same method. Most of those were relaxed by a learned potential and then loosely by DFT, which in a few left the potential's cell as it was.", "The states at the Fermi level are averaged over about 0.1 eV.", "A label such as Sn1 counts that element's sites, in the structure's order.", "The formation energy is relative to grey Sn, grey As and trigonal Se.", "Our list of phases has no other structure of this formula, so none was compared."], "values": {"formation_energy_eV_per_atom": -0.327, "energy_above_hull_meV_per_atom": 72, "cohesive_energy_eV_per_atom": 3.29, "band_gap_eV": 0.0, "states_at_fermi_level_per_eV_per_atom": 0.32, "unenhanced_sommerfeld_coefficient_mJ_per_K2_per_mol_of_atoms": 0.75, "density_g_per_cm3": 5.79, "volume_Å3_per_atom": 25.93, "magnetic_order": "none", "formation_energy_with_spin_orbit_eV_per_atom": -0.322, "band_gap_with_spin_orbit_eV": 0.0, "states_at_fermi_level_with_spin_orbit_per_eV_per_atom": 0.32, "dimensions_of_bonding": 2, "is_polar": false, "nearest_neighbours_Å": {"As–Se": 2.64, "Sn–Se": 2.72}, "neighbours": {"Sn1": "5 Se (2 at 2.77, 1 at 2.79 and 2 at 3.25 Å) [2 more Se at 3.50 Å]", "Sn2": "6 Se at 2.72 to 2.96 Å [SnSe₆ octahedron, angles 81 to 96°]", "Sn3": "6 Se (2 at 2.72, 2 at 2.73 and 2 at 2.74 Å) [SnSe₆ octahedron]", "As": "6 Se at 2.64 to 2.79 Å [AsSe₆ octahedron, angles 88 to 95°]", "Se1, Se2 and Se5": "3 Sn at 2.72 to 2.74 Å", "Se3": "2 As at 2.64 Å and 3 Sn (1 at 2.79 and 2 at 3.25 Å)", "Se4": "3 As (1 at 2.72 and 2 at 2.79 Å) and 2 Sn at 2.96 Å", "Se6": "1 As at 2.68 Å and 3 Sn (2 at 2.77 and 1 at 2.91 Å)"}, "shortest_distances_of_other_pairs_Å": {"Sn–Sn": 3.81}, "lowest_mixture_of_other_formulas": [{"formula": "SnSe2", "space_group": "P-3m1", "share_of_atoms": 0.9, "formation_energy_eV_per_atom": -0.443, "structure_is_from": "the Materials Project"}, {"formula": "As", "share_of_atoms": 0.1}], "energy_above_that_mixture_meV_per_atom": 72}, "structure": {"cell": {"a": 9.443, "b": 3.892, "c": 14.243, "beta": 97.83}, "sites": [["Sn", "2e", 0.0499, 0.25, 0.1529], ["Sn", "2e", 0.4435, 0.25, 0.7263], ["Sn", "2e", 0.8504, 0.25, 0.4268], ["As", "2e", 0.6588, 0.25, 0.9529], ["Se", "2e", 0.1414, 0.25, 0.439], ["Se", "2e", 0.1507, 0.25, 0.7091], ["Se", "2e", 0.1654, 0.25, 0.9826], ["Se", "2e", 0.5395, 0.25, 0.1162], ["Se", "2e", 0.5586, 0.25, 0.4068], ["Se", "2e", 0.7514, 0.25, 0.7833]], "relaxed_in": "r²SCAN+rVV10", "before_relaxation": {"source": "a calculated one from the Alexandria database", "space_group": "P2_1/m", "cell": {"a": 9.649, "b": 3.933, "c": 14.748, "beta": 98.71}, "sites": [["Sn", "2e", 0.0532, 0.25, 0.145], ["Sn", "2e", 0.4377, 0.25, 0.7302], ["Sn", "2e", 0.8543, 0.25, 0.4237], ["As", "2e", 0.6564, 0.25, 0.9518], ["Se", "2e", 0.1419, 0.25, 0.4449], ["Se", "2e", 0.146, 0.25, 0.7093], ["Se", "2e", 0.1669, 0.25, 0.9815], ["Se", "2e", 0.5371, 0.25, 0.1127], ["Se", "2e", 0.5656, 0.25, 0.4008], ["Se", "2e", 0.7478, 0.25, 0.7905]]}}, "notes_on_the_results": {"notes": ["DFT reaches this structure both by itself and after a learned potential has taken the relaxation's first steps. No distortion of lower symmetry was looked for, except any that an order of spins or orbitals brings, so the crystal may be unstable against one.", "Through its 5 Se, Sn1 shares edges with 4 Sn and 3 As, and corners with 2 Sn (Sn–Se–Sn 134°) and 2 As. Through its 6 Se, Sn2 shares a face with 1 As, edges with 4 Sn, and corners with 2 Sn (Sn–Se–Sn 134°) and 4 As. Through its 6 Se, Sn3 shares edges with 6 Sn. Through its 6 Se, As shares a face with 1 Sn, edges with 3 Sn and 4 As, and corners with 6 Sn.", "The strongest bonds, judged by their lengths, form layers, and the shortest contact between those is Sn–Se at 3.25 Å.", "No moments survive from a start with parallel spins."]}, "run_times": {"relaxation_and_ground_state": ["The learned potential PET-MAD, first guess at the structure, which DFT may not use (20 atoms): 14 s on 4 vCPUs (AMD EPYC).", "r²SCAN+rVV10 single point, 4 runs (20 atoms): from 11 s (60 k-points, light settings) to 17 s (60 k-points, spin-polarised, light settings) on 16 vCPUs (AMD EPYC), summing to 53 s.", "r²SCAN+rVV10 relaxation, 4 runs (20 atoms): from 17 s (30 k-points, 6 steps) to 59 s (192 k-points, 7 steps) on 16 vCPUs (AMD EPYC), summing to 2.5 min.", "r²SCAN+rVV10 single point with band energies (20 atoms, 96 k-points, bands at 157 k-points): 48 s on 16 vCPUs (AMD EPYC).", "r²SCAN+rVV10 single point with density of states (20 atoms, 36 k-points, 288-point k-mesh for the density of states): 24 s on 16 vCPUs (AMD EPYC).", "r²SCAN+rVV10+SOC single point with density of states (20 atoms, 36 k-points, 288-point k-mesh for the density of states): 81 s on 16 vCPUs (AMD EPYC).", "Together these used 95 vCPU-minutes."]}}